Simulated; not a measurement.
{"formula": "As", "space_group": "R-3m", "property": "Raman spectrum", "method": {"name": "harmonic modes at Γ, from force constants by displacements in r²SCAN+rVV10", "program": "The DFT code, with our own scripts for the modes and their symmetries", "known_error": "In our tests on 8 metals, half of 23 measured Raman lines were met within 2.1%, but three were 13 to 15% off."}, "notes": ["The lines' areas aren't calculated.", "The k-points can move a metal's low modes far: in our tests a denser mesh raised one by half in one metal, and made a large imaginary one real in another."], "caution": "Some of these results are doubtful; see the notes after them.", "values": {"lines_allowed_by_symmetry": 2, "strongest_line_cm-1": null, "strongest_line_percent_of_area": null, "strongest_line_efficiency_1e-9_per_cm_per_sr": null, "total_efficiency_1e-9_per_cm_per_sr": null, "lines": [{"frequency_cm-1": 192, "symmetry": "Eg"}, {"frequency_cm-1": 262, "symmetry": "A1g"}], "optical_modes_by_where_symmetry_allows_them": {"Raman": "A1g + Eg"}}, "structure": {"cell": {"a": 3.76, "c": 10.75}, "sites": [["As", "6c", 0, 0, 0.2259]], "relaxed_in": "r²SCAN+rVV10", "starting_structure": "a measured one from the Crystallography Open Database"}, "measured": ["The measured highest Raman-active phonon that isn't an LO mode is 256 cm⁻¹, at room temperature, by Raman spectroscopy, on a single crystal (Karn et al., arXiv:2409.11016, 2024).", "A measured frequency includes anharmonicity, which a harmonic one leaves out, and a mode that the measurement doesn't see can lie higher."], "ground_state": {"method": "r²SCAN+rVV10", "program": "dft", "energy_above_hull_meV_per_atom": 0, "magnetic_order": "none"}, "notes_on_the_results": {"notes": ["In r²SCAN+rVV10 the crystal has no gap, so any laser would be in resonance.", "A separate calculation of its harmonic spectrum, by frozen waves, found no imaginary mode at its own wavevectors."]}, "run_times": {"this_property": ["r²SCAN+rVV10 finite-difference Γ-point phonons with their ground state (2 atoms, 5,488 k-points): 31 s on 16 vCPUs (AMD EPYC)."]}}